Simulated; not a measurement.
{"formula": "Na4PtIn3O8", "space_group": "C2/m", "property": "effective masses", "method": {"name": "r²SCAN without spin–orbit coupling or phonons, as the bare bands' conductivity masses, averaged over each edge's carriers at 300 K", "program": "The DFT code and BoltzTraP2 26.3.1", "known_error": "We have no test on magnets or on bands as narrow as its holes', whose masses depend strongly on the functional, and whose real carriers often hop as small polarons."}, "notes": ["A carrier's mass is the harmonic mean over directions.", "The distance to the next band is the least at one k-point, among the states within 0.1 eV of the edge.", "Spin–orbit coupling on its heavy atoms can change the masses markedly.", "The moments are held in their order, which a real crystal may have lost at 300 K. Another order, even of nearly the same energy, can halve or double a heavy mass.", "The calculated cell is nearly 8 copies of a smaller one. That folds the bands, so the next band can be the same one, brought from another wavevector.", "The remaining notes are on the crystal's structure and ground state.", "With spin–orbit coupling a gap in r²SCAN is usually too narrow, so it needn't be nearer the real one than the gap without.", "The magnetic orders were compared without spin–orbit coupling, which is strong on Pt, and can change which is lowest.", "r²SCAN can choose the wrong magnetic order, or give one to a crystal that really has none."], "caution": "Some of these results are doubtful; see the notes after them.", "values": {"electron_mass_mₑ": 1.2, "electron_masses_by_direction_mₑ": {"at 8° from a": 0.87, "along b": 1.4, "at 8° from the normal to the ab plane": 1.8}, "electron_density_of_states_mass_mₑ": 0.99, "effective_density_of_conduction_states_at_300_K_per_cm3": 2.5e+19, "distance_to_the_next_conduction_band_of_its_spin_eV": 0.4, "hole_mass_mₑ": 13, "hole_masses_by_direction_mₑ": {"at 27° from [101]": 7.1, "along b": 18, "at 9° from [10−1]": 32}, "hole_density_of_states_mass_mₑ": 11, "effective_density_of_valence_states_at_300_K_per_cm3": 9.6e+20, "distance_to_the_next_valence_band_of_its_spin_eV": 0.84}, "structure": {"cell": {"a": 11.377, "b": 6.385, "c": 6.51, "beta": 123.97}, "sites": [["Na", "2a", 0, 0, 0], ["Na", "2b", 0, 0.5, 0], ["Na", "4e", 0.25, 0.25, 0], ["Pt", "2c", 0, 0, 0.5], ["In", "2d", 0, 0.5, 0.5], ["In", "4f", 0.25, 0.25, 0.5], ["O", "4i", 0.258, 0, 0.7311], ["O", "4i", 0.2649, 0, 0.284], ["O", "8j", 0.0133, 0.2376, 0.2957]], "relaxed_in": "r²SCAN", "starting_structure": "a calculated one from the Alexandria database"}, "ground_state": {"method": "r²SCAN", "program": "dft", "energy_above_hull_meV_per_atom": 65, "magnetic_order": "antiferromagnetic"}, "notes_on_the_results": {"notes": ["The gap of these bands, 1.19 eV, is well under HSE06's, 2.22, so their edges may be other states than the real ones, or have other shapes.", "The remaining notes are on the crystal's structure and ground state.", "The ground state's band edges weren't searched for again with spin–orbit coupling, so its gap with that may be too wide.", "Without a U, the gap in r²SCAN of a compound with moments on an open d shell can be several times too narrow."]}, "run_times": {"this_property": ["r²SCAN single point with band energies, 5 runs (32 atoms, 108 k-points, spin-polarised): from 52 s (bands at 50 k-points) to 4.5 min (bands at 320 k-points) on 16 vCPUs (Intel Xeon), summing to 11 min.", "BoltzTraP2, band interpolation and Boltzmann transport (32 atoms, 6 bands, 372 irreducible k-points): 3 s on 4 vCPUs (AMD EPYC).", "Together these used 3.0 vCPU-hours."]}}